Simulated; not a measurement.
{"material": "amorphous Hf₆₀Mg₂₃Ti₁₂Si₅ oxide", "nominal_atomic_percent": {"Hf": 21.66, "Mg": 8.3, "O": 63.9, "Si": 1.81, "Ti": 4.33}, "how_its_cells_were_made": "The learned potential PET-MAD-S 1.6 cooled 6 melts of about 99 atoms (starting temperature 3700 to 4300 K) at 82 to 94 K/ps, with its pressure corrected to DFT's, to 45% of their starting temperature, and then to 300 K in a few ps. VASP, in r²SCAN+rVV10 without spin, then relaxed each glass's atoms and volume at 0 K. Springs kept the hot anions from pairing. So fast a quench leaves more disorder than a real glass has, and the composition may really crystallise or unmix.", "cells": 6, "density": {"method": "The volume that VASP's r²SCAN+rVV10 gave after the learned potential's quench.", "known_error": "It was 4% from the measured density (root mean square) in 45 oxide glasses and dense films.", "g_per_cm3": 7.44}, "thermal_conductivity": {"method": "Calculated by the harmonic theory of Allen and Feldman, in r²SCAN+rVV10 without spin, by our plane-wave PAW DFT code. That relaxed each cell's atoms again at its volume, to 0.003 eV/Å, and found its force constants by perturbation theory, at 500 eV and Γ. They were interpolated to 4×4×4 wavevectors, with the long-ranged forces of the Born charges. A mode's diffusivity sums its couplings to the others by the heat flux, and we gave that sum's delta function a Gaussian's standard deviation of 1.2 meV, which is four spacings of the lower half of the modes. The modes have Bose–Einstein statistics, and the structure is frozen at every temperature. Anharmonicity, the long free paths of sound waves, any electrons' heat and a film's interfaces are left out.", "known_error": "It usually reads low, and it failed its check on films. For about 55 bulk oxide glasses at room temperature, it gave a median 0.8 of the measured value, and 0.65 to 1.1 for eight in ten. About a quarter of those were measured as diffusivities, which we multiplied by our own heat capacities. For 19 oxide and nitride films the median was 0.8 too, but that range was 0.5 to 1.6, and it predicted the changes between one laboratory's films no better than assuming none. In–Zn and In–Ga–Zn oxides read 0.45 to 0.75, and no oxide of Hf or Zr could be checked. Other temperatures are nearly unchecked, and the cold values can be much lower still, as Si₃N₄'s was at 100 K.", "numerical_tests": "In tests on three to fourteen oxide cells each, other k-points, a higher cutoff or HSE06 moved the value at 300 K by under 2%. Twice the atoms moved Al₂O₃'s by 2%, and SiO₂'s by −1 ± 8%. VASP's force constants, with our own sum, agreed within 3% in two cells.", "at_300_k_w_per_m_k": 0.852, "its_standard_error_over_the_cells": 0.005, "by_cell_at_300_k_w_per_m_k": {"1": 0.853, "2": 0.846, "3": 0.865, "4": 0.843, "5": 0.838, "6": 0.866}, "thermal_diffusivity_at_300_k_mm2_per_s": 0.331, "by_temperature_w_per_m_k": {"100 K": 0.391, "150 K": 0.559, "200 K": 0.689, "250 K": 0.784, "300 K": 0.852, "400 K": 0.937, "500 K": 0.985, "600 K": 1.01}}, "minimum_thermal_conductivity": {"method": "Cahill and Pohl's formula, for comparison, with the speeds of sound from Voigt's averages of VASP's r²SCAN+rVV10 elastic constants. For those a learned potential proposed how the ions follow a strain.", "known_error": "For about 75 oxides and nitrides, the value at 300 K was a median 1.0 times the measured one, and 0.7 to 1.6 for eight in ten. Such cells' Young's moduli average about a fifth under the measured ones, so the speeds are probably a tenth low.", "longitudinal_and_transverse_speeds_km_per_s": [5.11, 2.66], "at_300_k_w_per_m_k": 0.99, "at_high_temperature_w_per_m_k": 1.1}, "thermodynamics": {"method": "Our harmonic sums over the same r²SCAN+rVV10 modes of our DFT code, at constant volume.", "known_error": "They weren't checked against measurements. They leave out anharmonicity, expansion, the glass transition and the configurational entropy.", "heat_capacity_j_per_g_k": {"100 K": 0.136, "150 K": 0.21, "200 K": 0.269, "250 K": 0.313, "300 K": 0.346, "400 K": 0.389, "500 K": 0.413, "600 K": 0.428}, "vibrational_entropy_at_300_k_j_per_k_and_mole_of_atoms": 18.8, "zero_point_energy_mev_per_atom": 71.4}, "vibrations": {"method": "Our sums over the same harmonic r²SCAN+rVV10 modes and Allen–Feldman diffusivities of our DFT code, with the cells pooled. A participation ratio is 1 where all atoms share a mode's energy equally.", "known_error": "They weren't checked against measurements. In four cells of various glasses, VASP's wavenumbers agreed within about 5 cm⁻¹ (root mean square). So small a cell describes the lowest band poorly, and overstates a localised mode's participation ratio.", "columns": ["per cent of the modes", "their mean diffusivity in mm²/s", "per cent of the conductivity at 300 K", "their mean participation ratio at Γ", "per cent of the infrared intensity at Γ, by the Born charges of every cell"], "by_wavenumber_per_cm": {"0 to 100": [8.3, 0.545, 18.2, 0.2, 0.8], "100 to 200": [17.0, 0.351, 23.4, 0.29, 4.6], "200 to 300": [15.4, 0.297, 16.6, 0.38, 15.0], "300 to 400": [14.8, 0.306, 14.7, 0.37, 22.6], "400 to 500": [14.7, 0.293, 12.1, 0.36, 23.1], "500 to 600": [12.2, 0.279, 8.1, 0.31, 15.6], "600 to 700": [7.4, 0.292, 4.2, 0.25, 7.9], "700 to 800": [5.9, 0.247, 2.3, 0.19, 4.4], "800 to 900": [2.7, 0.113, 0.4, 0.09, 2.6], "900 to 1000": [1.2, 0.063, 0.1, 0.04, 2.5], "1000 to 1100": [0.3, 0.061, 0.0, 0.03, 0.8], "1100 to 1200": [0.1, 0.014, 0.0, 0.02, 0.1]}}, "dielectric_response": {"method": "Perturbation theory in r²SCAN+rVV10 by our DFT code, on a shifted 2×2×2 mesh, with the ions' part from the harmonic modes at Γ. One soft mode can dominate that part in a cell, so these are medians over every cell.", "known_error": "These weren't themselves checked against measurements. In 356 oxide cells both constants were a median 2% above those of a method in VASP, whose static constant erred by about 25% against measured oxides. That one was 1.6 to 1.8 times too high for five of nine films with much La or Zr, and only 0.4 to 0.6 of the four highest measured constants, those of Nb₂O₅, SrTa₂O₆, LaLuO₃ and a bismuth borate.", "electronic_dielectric_constant": 4.12, "static_dielectric_constant": 18.5, "mean_born_charges_e": {"Hf": 4.95, "Mg": 2.2, "O": -2.36, "Si": 3.37, "Ti": 4.52}}, "run_times": ["r²SCAN+rVV10 relaxation, perturbation theory with a field and Allen–Feldman sums in our DFT code, 6 runs (97 to 102 atoms): 523 to 802 s each on 16 vCPUs (AMD EPYC, Intel Xeon)."]}